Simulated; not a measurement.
{"formula": "NaMgH3", "space_group": "Pnma", "property": "electric field gradients and quadrupole couplings", "method": {"name": "r²SCAN", "program": "dft", "known_error": "In our tests on 74 crystals, 83 quadrupole couplings of various elements lay typically 10% from the measured ones, and within 25% four times in five, though small ones can be far off."}, "notes": ["The gradients are for atoms at rest. Vzz is the tensor's principal value of largest size. A coupling is the size of eQVzz/h, for the isotope's tabulated quadrupole moment Q (Stone, IAEA, INDC(NDS)-0833, 2021). A site's number counts its element's sites in the structure's order.", "Our tests had no ²H.", "The remaining notes are on the crystal's structure and ground state.", "The gap in r²SCAN is typically 20 to 30% too narrow, by our tests."], "values": {"sites": {"Na": {"Vzz_1e21_V_per_m2": -0.45, "asymmetry": 0.69, "Vzz_axis": "at 44° to the line to its nearest atom, an H", "isotope": "23Na", "quadrupole_coupling_size_MHz": 1.12, "highest_NQR_line_MHz": 0.605}, "Mg": {"Vzz_1e21_V_per_m2": 0.107, "asymmetry": 0.5, "isotope": "25Mg", "quadrupole_coupling_size_MHz": 0.513, "highest_NQR_line_MHz": 0.147}, "H1": {"Vzz_1e21_V_per_m2": 0.54, "asymmetry": 0.2, "isotope": "2H", "quadrupole_coupling_size_MHz": 0.037, "highest_NQR_line_MHz": 0.03}, "H2": {"Vzz_1e21_V_per_m2": 0.54, "asymmetry": 0.2, "isotope": "2H", "quadrupole_coupling_size_MHz": 0.038, "highest_NQR_line_MHz": 0.03}}}, "structure": {"cell": {"a": 5.415, "b": 7.604, "c": 5.333}, "sites": [["Na", "4c", 0.0317, 0.25, 0.5061], ["Mg", "4a", 0, 0, 0], ["H", "4c", -0.0245, 0.25, 0.08], ["H", "8d", 0.2075, 0.5418, 0.2938]], "relaxed_in": "r²SCAN", "starting_structure": "a measured one from the Crystallography Open Database"}, "ground_state": {"method": "r²SCAN", "program": "dft", "energy_above_hull_meV_per_atom": 0, "magnetic_order": "none"}, "run_times": {"this_property": ["r²SCAN single point with electric field gradients (20 atoms, 200 k-points): 9 s on 4 vCPUs (AMD EPYC)."]}}